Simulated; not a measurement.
{"formula": "Mg3Zn8Ga", "space_group": "R3m", "property": "Bader charges", "method": {"name": "r²SCAN, with Bader's analysis of the density", "program": "our DFT code", "known_error": "In our tests on over 100 crystals, our DFT code's and VASP's mean charges of an element differed by 0.01 e in the median, and by about 0.3 e at most, in perchlorates, where our DFT code's match a calculation with all the electrons."}, "notes": ["Sites are numbered by element in the order of the structure's list, and are given only where an element's atoms differ by 0.05 e or more.", "A Bader charge is not an oxidation state: in a salt it's usually smaller, and in an alloy it also counts how the atoms share the space.", "Our own script averages the atoms' charges, and gives any maximum of the density on a bond between two like atoms of a non-metal or metalloid to those atoms.", "Electrons between the atoms, as in an electride, count as an atom's unless the density has a maximum there."], "structure": {"cell": {"a": 5.157, "c": 25.104}, "sites": [["Mg", "3a", 0, 0, 0], ["Mg", "3a", 0, 0, 0.1253], ["Mg", "3a", 0, 0, 0.5029], ["Zn", "3a", 0, 0, 0.3136], ["Zn", "3a", 0, 0, 0.8138], ["Zn", "9b", 0.1658, 0.8342, 0.3973], ["Zn", "9b", 0.1668, 0.8332, 0.8967], ["Ga", "3a", 0, 0, 0.6274]], "relaxed_in": "r²SCAN", "starting_structure": "a calculated one from the Alexandria database"}, "values": {"mean_charges_e": {"Mg": 1.56, "Zn": -0.55, "Ga": -0.28}, "charges_of_unlike_sites_e": {"Zn1": -0.33, "Zn2": -0.73, "Zn3": -0.63, "Zn4": -0.49}, "mean_basin_volumes_Å3": {"Mg": 6.6, "Zn": 19.0, "Ga": 21.0}}, "ground_state": {"method": "r²SCAN", "program": "our DFT code", "energy_above_hull_meV_per_atom": 50, "magnetic_order": "none"}, "run_times": {"this_property": ["Our DFT code, r²SCAN single point with Bader charges (12 atoms, 500 k-points): 41 s on 4 vCPUs (AMD EPYC)."]}}